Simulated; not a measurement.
{"formula": "Ni4PtSn", "space_group": "P6/mmm", "property": "electric field gradients and quadrupole couplings", "method": {"name": "r²SCAN", "program": "our DFT code", "known_error": "These runs use our DFT code's usual PAW data, as the ground state did."}, "notes": ["The gradients are for atoms at rest. Vzz is the tensor's principal value of largest size. A coupling is the size of eQVzz/h, for the isotope's tabulated quadrupole moment Q (Stone, IAEA, INDC(NDS)-0833, 2021).", "Spin–orbit coupling is left out, which can move the gradients at and beside Pt and Sn. In our tests it moved some heavy elements' by next to nothing, and Bi's in Bi₂Se₃ by over half.", "We haven't compared a gradient at Pt with measurement, so the known error doesn't cover it.", "The gradients are those of the magnetic state, whose order, uneven filling of the orbitals or slight distortion can give a site a gradient or an asymmetry that the structure's symmetry forbids. Where it makes a site's atoms differ, the largest is given. An NQR line leaves out the hyperfine field of that order, which would split it.", "The remaining notes are on the crystal's structure and ground state.", "r²SCAN can give a metal moments that are too large, or that the real one lacks, and can choose the wrong order."], "caution": "Some of these results are doubtful; see the notes after them.", "values": {"sites": {"Ni": {"Vzz_1e21_V_per_m2": -0.94, "asymmetry": 0.0, "isotope": "61Ni", "quadrupole_coupling_size_MHz": 3.69, "highest_NQR_line_MHz": 1.84}, "Pt": {"Vzz_1e21_V_per_m2": 2.83, "asymmetry": 0.0, "Vzz_axis": "along c (towards a neighbouring Sn)"}, "Sn": {"Vzz_1e21_V_per_m2": -10.9, "asymmetry": 0.0}}}, "structure": {"cell": {"a": 4.119, "c": 5.266}, "sites": [["Ni", "4h", "1/3", "2/3", 0.2386], ["Pt", "1a", 0, 0, 0], ["Sn", "1b", 0, 0, 0.5]], "relaxed_in": "r²SCAN", "starting_structure": "a calculated one from the Alexandria database"}, "ground_state": {"method": "r²SCAN", "program": "our DFT code", "energy_above_hull_meV_per_atom": 131, "magnetic_order": "ferromagnetic"}, "notes_on_the_results": {"notes": ["By Löwdin's projections in our DFT code, Pt's d orbitals hold 9.09 electrons, and dxy + dx²−y² − (dxz + dyz)/2 − dz² is +0.06, with z along the axis of Vzz. These counts move charge from anions to cations, so they compare only between sites with like neighbours, and to about 0.03 electron. A positive imbalance makes Vzz more positive, but uneven p orbitals, which aren't counted, often outweigh it.", "The gradient at Pt is what is left of large parts that cancel.", "The gradient at Ni is less sure than the known error says. In our repeats of gradients over 0.3 × 10²¹ V/m² that passed our other checks, our DFT code's and VASP's sizes differed by over a quarter at 17 of 48 sites of Ni, against 4% of the sites of most other elements.", "At Ni and Sn, a coarser mesh of k-points may change the gradient by up to a quarter, or by 0.04 × 10²¹ V/m² where it is small."]}, "run_times": {"this_property": ["Our DFT code, r²SCAN single point with electric field gradients (6 atoms, 6,400 k-points, spin-polarised): 2.8 min on 4 vCPUs (Intel Xeon).", "Our DFT code, r²SCAN single point with electric field gradients on a coarser k-mesh as a check (6 atoms, 3,072 k-points, spin-polarised): 1.8 min on 4 vCPUs (Intel Xeon).", "Our DFT code, r²SCAN single point (6 atoms, 1,440 k-points, spin-polarised): 77 s on 4 vCPUs (Intel Xeon).", "Together these used 24 vCPU-minutes."]}}